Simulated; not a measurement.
{"molecule": "Rh(CO)(PH3)", "what": "How carbonyl(phosphine)rhodium ionises, takes up an electron and breaks into ions, in the gas", "formula": "CH3OPRh", "ligands": {"CO": "carbonyl", "PH3": "phosphine"}, "about": "Each species is calculated as one molecule in vacuum, in its lowest form found. Molecules are chosen to fill series, and some have never been made.", "series": ["The ions of M(CO)(PH3), in the gas", "The ions of Rh(CO)L (L neutral), in the gas", "Ions by the loss of CO from M(CO)(PH3), in the gas", "Ions by the loss of CO from Rh(CO)L (L neutral), in the gas", "Ions by the loss of PH3 from M(CO)(PH3), in the gas", "Ions by the loss of L from Rh(CO)L (L neutral), in the gas"], "method": {"program": "PySCF 2.15.1, with density fitting. Our own code converges most of its orbitals, by direct minimisation, moves the atoms, and does some of its sums in a faster order.", "structures": "Relaxed in ωB97X-D3(BJ) and def2-TZVP (def2-SVP on C and H past 12 atoms), with core potentials beyond Kr, and with diffuse s and p functions for an anion. Differences of its forces gave the harmonic vibrations. Hirshfeld's charges and spins rest on spherical, spin-restricted Hartree–Fock atoms in their ground configurations, with fractional fillings.", "search": "A neutral's shapes, conformers and spins were searched with the learned potential OrbMol-v2, and then with DFT. Each ion was relaxed in its likely spins, first in def2-SVP, from the neutral's structure, from forms that the potential proposed and, with up to 8 atoms, from stretched and bent ones. It's the lowest form that any start reached, even if its bonds changed. Other isomers weren't searched for, and may lie lower.", "energies": "Differences of single points on those structures, with all electrons and scalar relativity (X2C), in x2c-TZVPPall with diffuse s, p and d functions (on H, x2c-TZVPall with a diffuse s). Each electronic state is the lowest found in ωB97X-D3(BJ), and the other methods start from it. Open shells are unrestricted, and so is a singlet where that was found to lower it. The main method is ωB97M-V, whose VV10 term is added after convergence, and B2GP-PLYP is a double hybrid. Each species has the spin that is lowest in ωB97M-V, unless all three other functionals put another lower. PBE0, and r²SCAN more so, tend to spread a hole or an extra electron too widely, which makes such ions too stable. An anion counts only if it holds its electron, in ωB97M-V and at its own structure, since the energy of one that doesn't depends on the basis.", "CCSD(T)": "On BHandHLYP's determinant of the same state, in x2c-QZVPPall with diffuse s to f functions (on H, x2c-TZVPPall with diffuse s and p). The empty orbitals are cut to the natural ones with fillings over about 10⁻⁴, and MP2 adds the rest. The valence is correlated, with the outer core of groups 1 to 12 and the filled d shell of groups 13 and 14. It isn't extrapolated to a complete basis.", "shared_terms": "Every method's value includes the same spin–orbit shift, from two-component X2C with Boettger's screening, in a split-valence basis, with 30% exact and 70% non-collinear Slater exchange, whose spin part is scaled where a transition metal's spin would otherwise change. In tests that scaling itself lowered a state by up to 0.14 eV (2% of an ionisation energy), and which states had it isn't recorded. The shift can also miss much of a degenerate level's lowering, which matters most in small radicals of heavy metals. Adiabatic values and thresholds are for 0 K, with the same unscaled zero-point energies. Vertical ones have none. An affinity is positive where the anion lies below the neutral.", "neutrals_whose_search_was_refined_in_PBE0-D3(BJ)_in_dft": ["CO", "PH3"]}, "checks_against_measurements": ["On 24 measured vertical ionisation energies of transition metals' compounds (d⁰ and d¹⁰ halides and oxides, metallocenes and two carbonyls), ωB97M-V is off by a mean of 0.22 eV (2.3%), which passes the limit of 5% that was set beforehand, as do its trends. It had no case like this one, so this counts as unchecked.", "On 23 measured adiabatic ionisation energies of transition metals' compounds (small oxides, carbonyls, Cp compounds and three monofluorides), ωB97M-V is off by a mean of 0.22 eV (2.9%), which passes the limit of 5% that was set beforehand, as do its trends. It had no case like this one, so this counts as unchecked.", "On 36 measured adiabatic electron affinities of transition metals' compounds (mostly oxides and carbonyls, with only two halides), ωB97M-V is off by a mean of 0.20 eV (9.8%), which passes the limit of 12% that was set beforehand, as do its trends. It had no case like this one, so this counts as unchecked.", "On 14 measured vertical detachment energies (two thirds of them of metal halides' closed-shell anions), ωB97M-V is off by a mean of 0.13 eV (2.7%), but that is too few to judge. It gave no value for 1 more. Its mean signed error is -2.0%, and its largest is 0.22 eV. Its differences between related molecules are 17% off, and 5 of the 5 that are clearly not zero have the right sign. The other methods' mean errors are PBE0-D3(BJ) 11.1% on 14, r²SCAN-D4 15.0% on 14, B2GP-PLYP-D3(BJ) 5.4% on 14, CCSD(T) 1.2% on 14.", "On 16 measured thresholds of dissociative ionisation (of halomethanes, three hydrides and three carbonyls), ωB97M-V is off by a mean of 0.25 eV (2.1%), which passes the limit of 3% that was set beforehand, as do its trends. It had no case like this one, so this counts as unchecked.", "Vertical affinities and the other thresholds have no check of their own."], "check_of_the_search": "120 of these molecules, of up to 25 atoms, were drawn at random and calculated again from other starts, with twice the search. Of 63 main-group ones, 59 kept their ionisation energies and adiabatic affinity within 0.05 eV (about 0.5% of an ionisation energy), and in 1 a value changed by over 0.2 eV or only one search found the ion. Of 57 with a transition metal, 54 kept their ionisation energies and adiabatic affinity within 0.05 eV (about 0.5% of an ionisation energy), and in none a value changed by over 0.2 eV or only one search found the ion.", "check_in_a_second_code": "Psi4 1.11 repeated ωB97M-V's single points for 56 small molecules drawn at random, from its own first guess and with no search for the electronic state. Of 99 adiabatic ionisation energies and affinities, 88 agree within 0.02 eV (about 0.2% of an ionisation energy, or 1% of an affinity), and 9 differ by over 0.1 eV. In 8 of those Psi4's total energies are the higher, as they would be if it stopped in a higher state. The median difference is 0.3 meV. ", "doubts": ["Some of these results are doubtful; see the notes after them."], "ionisation": {"vertical_ionisation_energy": {"eV": {"ωB97M-V": 7.25, "PBE0-D3(BJ)": 7.21, "r²SCAN-D4": 7.3, "B2GP-PLYP-D3(BJ)": 7.45, "CCSD(T)": 7.35}, "agreement": "They agree on its sign, and span 0.24 eV (3% of ωB97M-V's).", "of_which_eV": {"spin–orbit": 0.01}}, "adiabatic_ionisation_energy": {"eV": {"ωB97M-V": 7.07, "PBE0-D3(BJ)": 7.0, "r²SCAN-D4": 6.97, "B2GP-PLYP-D3(BJ)": 7.08, "CCSD(T)": 7.03}, "agreement": "They agree on its sign, and span 0.11 eV (2% of ωB97M-V's).", "of_which_eV": {"zero-point": 0.06, "spin–orbit": 0.08}}, "the_ion's_relaxation_from_the_neutral's_structure_in_ωB97M-V_eV": -0.31, "the_orbital_that_is_emptied_in_ωB97M-V": {"percent_on": {"Rh 4d": 58, "Rh 5s": 33, "P 3p": 4}, "rms_radius_Å": 1.5, "without_that_electron_it_is_a": "triplet"}}, "attachment": {"vertical_electron_affinity": {"eV": {"ωB97M-V": 0.67, "PBE0-D3(BJ)": 0.92, "r²SCAN-D4": 1.13, "B2GP-PLYP-D3(BJ)": 1.36, "CCSD(T)": 1.14}, "agreement": "They agree on its sign, and span 0.69 eV (103% of ωB97M-V's).", "of_which_eV": {"spin–orbit": -0.08}}, "anion's_vertical_detachment_energy": {"eV": {"ωB97M-V": 1.57, "PBE0-D3(BJ)": 1.7, "r²SCAN-D4": 1.89, "B2GP-PLYP-D3(BJ)": 2.25, "CCSD(T)": 1.99}, "agreement": "They agree on its sign, and span 0.68 eV (43% of ωB97M-V's).", "of_which_eV": {"spin–orbit": -0.02}}, "the_extra_electron's_orbital_in_the_relaxed_anion_in_ωB97M-V": {"percent_on": {"Rh 4d": 66, "Rh 5s": 22}, "rms_radius_Å": 1.6, "without_that_electron_it_is_a": "doublet"}}, "breaking": {"a_threshold_is": "The least energy that an electron has to bring, for two parts at rest in their lowest forms. An ion can appear later than that, since no barrier or rate of breaking is calculated, and attachment happens only at the molecule's resonances, which aren't calculated either. A negative threshold means that the step gives out energy. To break a bond into neutrals or an ion pair, an electron usually has to excite the molecule first, which can take several eV more than the energy given. Only the breaks that are listed were calculated, and another, such as one within a ligand or the loss of H2 or HX, may need less.", "breaks": [{"parts": [{"species": "Rh(PH3)", "name": "(phosphine)rhodium", "spins": {"Rh(PH3)": "doublet", "Rh(PH3)⁺": "triplet", "Rh(PH3)⁻": "triplet"}, "in_ωB97M-V_eV": {"adiabatic ionisation energy": 6.81}}, {"species": "CO", "name": "carbon monoxide", "spins": {"CO": "singlet", "CO⁺": "doublet"}, "in_ωB97M-V_eV": {"adiabatic ionisation energy": 14.21}, "notes": ["No form of CO⁻ was found that holds its electron and lies less than 1 eV above CO, in ωB97X-D3(BJ) and without zero-point energy."]}], "thresholds": [{"bond dissociation energy at 0 K": "Rh(CO)(PH3) → Rh(PH3) + CO", "eV": {"ωB97M-V": 1.57, "PBE0-D3(BJ)": 1.84, "r²SCAN-D4": 2.03, "B2GP-PLYP-D3(BJ)": 1.87}, "of_which_eV": {"zero-point": -0.06, "spin–orbit": 0.01}}, {"dissociative ionisation": "e⁻ + Rh(CO)(PH3) → Rh(PH3)⁺ + CO + 2 e⁻", "eV": {"ωB97M-V": 8.39, "PBE0-D3(BJ)": 8.64, "r²SCAN-D4": 8.91, "B2GP-PLYP-D3(BJ)": 8.83, "CCSD(T)": 8.68}, "agreement": "They agree on its sign, and span 0.52 eV (6% of ωB97M-V's).", "of_which_eV": {"zero-point": -0.06, "spin–orbit": 0.01}}, {"dissociative ionisation": "e⁻ + Rh(CO)(PH3) → Rh(PH3) + CO⁺ + 2 e⁻", "eV": {"ωB97M-V": 15.79, "PBE0-D3(BJ)": 15.82, "r²SCAN-D4": 15.86, "B2GP-PLYP-D3(BJ)": 15.89, "CCSD(T)": 15.76}, "agreement": "They agree on its sign, and span 0.13 eV (1% of ωB97M-V's).", "of_which_eV": {"zero-point": -0.06, "spin–orbit": 0.01}}, {"of_which_eV": {"zero-point": -0.1, "spin–orbit": 0.0}}, {"eV": {"ωB97M-V": 15.65, "PBE0-D3(BJ)": 15.45, "r²SCAN-D4": 15.35, "B2GP-PLYP-D3(BJ)": 15.57, "CCSD(T)": 15.35}, "agreement": "They agree on its sign, and span 0.30 eV (2% of ωB97M-V's).", "of_which_eV": {"zero-point": -0.09, "spin–orbit": 0.0}}]}, {"parts": [{"species": "Rh(CO)", "name": "carbonylrhodium", "spins": {"Rh(CO)": "doublet", "Rh(CO)⁺": "triplet", "Rh(CO)⁻": "singlet"}, "in_ωB97M-V_eV": {"adiabatic ionisation energy": 7.68}}, {"species": "PH3", "name": "phosphine", "spins": {"PH3": "singlet", "PH3⁺": "doublet"}, "in_ωB97M-V_eV": {"adiabatic ionisation energy": 9.85}, "notes": ["No form of PH3⁻ was found that holds its electron and lies less than 1 eV above PH3, in ωB97X-D3(BJ) and without zero-point energy."]}], "thresholds": [{"bond dissociation energy at 0 K": "Rh(CO)(PH3) → Rh(CO) + PH3", "eV": {"ωB97M-V": 1.33, "PBE0-D3(BJ)": 1.46, "B2GP-PLYP-D3(BJ)": 1.53, "CCSD(T)": 1.46}, "of_which_eV": {"zero-point": -0.08, "spin–orbit": 0.0}}, {"dissociative ionisation": "e⁻ + Rh(CO)(PH3) → Rh(CO)⁺ + PH3 + 2 e⁻", "eV": {"ωB97M-V": 9.01, "PBE0-D3(BJ)": 9.25, "r²SCAN-D4": 9.45, "B2GP-PLYP-D3(BJ)": 9.5, "CCSD(T)": 9.32}, "agreement": "They agree on its sign, and span 0.49 eV (5% of ωB97M-V's).", "of_which_eV": {"zero-point": -0.08, "spin–orbit": 0.01}}, {"dissociative ionisation": "e⁻ + Rh(CO)(PH3) → Rh(CO) + PH3⁺ + 2 e⁻", "eV": {"ωB97M-V": 11.17, "PBE0-D3(BJ)": 11.18, "r²SCAN-D4": 11.18, "B2GP-PLYP-D3(BJ)": 11.21, "CCSD(T)": 11.27}, "agreement": "They agree on its sign, and span 0.10 eV (1% of ωB97M-V's).", "of_which_eV": {"zero-point": -0.09, "spin–orbit": 0.0}}, {"eV": {"ωB97M-V": 0.47, "PBE0-D3(BJ)": 0.29, "r²SCAN-D4": 0.1, "B2GP-PLYP-D3(BJ)": -0.05, "CCSD(T)": 0.0}, "of_which_eV": {"zero-point": -0.08, "spin–orbit": 0.09}}, {"eV": {"ωB97M-V": 10.32, "PBE0-D3(BJ)": 10.01, "r²SCAN-D4": 9.77, "B2GP-PLYP-D3(BJ)": 9.63, "CCSD(T)": 9.81}, "agreement": "They agree on its sign, and span 0.69 eV (7% of ωB97M-V's).", "of_which_eV": {"zero-point": -0.09, "spin–orbit": 0.09}}]}], "notes": ["In ωB97M-V the lowest dissociative ionisation here is e⁻ + Rh(CO)(PH3) → Rh(PH3)⁺ + CO + 2 e⁻, at 8.39 eV. It's the lowest in the other methods too.", "In ωB97M-V the lowest dissociative attachment here is e⁻ + Rh(CO)(PH3) → Rh(CO)⁻ + PH3, at 0.47 eV. It's the lowest in the other methods too."]}, "structures": [{"species": "Rh(CO)(PH3)", "spin": "doublet", "⟨S²⟩_in_ωB97M-V": 0.75, "starts_relaxed": {"by the learned potential": 24, "by DFT": 6}, "in_ωB97X-D3(BJ)": {"parts": [{"part": "Rh", "count": 1, "Hirshfeld_charge_e": -0.04, "Hirshfeld_spin": 1.02}, {"part": "CO", "count": 1, "distances_Å": {"Rh–C": 1.909}, "Hirshfeld_charge_e": -0.1, "Hirshfeld_spin": -0.02}, {"part": "PH3", "count": 1, "distances_Å": {"Rh–P": 2.311}, "Hirshfeld_charge_e": 0.13, "Hirshfeld_spin": 0.0}], "angles_degrees": {"C–Rh–P": [178]}, "zero_point_energy_eV": 0.948, "harmonic_wavenumbers_cm⁻¹": "45 61 300 323 326 422 425 436 1025 1149 1151 2149 2492 2494 2494", "atoms_Å": "Rh 0.000 0.000 0.000; C -0.008 -0.576 -1.820; O -0.003 -0.916 -2.906; P 0.070 0.719 2.195; H 0.320 2.076 2.479; H 1.020 0.176 3.081; H -1.056 0.569 3.030"}}, {"species": "Rh(CO)(PH3)⁺", "spin": "singlet", "spins_relaxed": ["singlet", "triplet"], "electronic_energies_of_other_low_spins_over_this_one_eV": {"triplet": {"ωB97M-V": 0.09, "PBE0-D3(BJ)": 0.21, "r²SCAN-D4": 0.38, "B2GP-PLYP-D3(BJ)": 0.36}}, "starts_relaxed": {"by the learned potential": 40, "by DFT": 11}, "in_ωB97X-D3(BJ)": {"parts": [{"part": "Rh", "count": 1, "Hirshfeld_charge_e": 0.45}, {"part": "CO", "count": 1, "distances_Å": {"Rh–C": 1.816}, "Hirshfeld_charge_e": 0.1}, {"part": "PH3", "count": 1, "distances_Å": {"Rh–P": 2.197}, "Hirshfeld_charge_e": 0.46}], "angles_degrees": {"C–Rh–P": [86]}, "zero_point_energy_eV": 1.004, "harmonic_wavenumbers_cm⁻¹": "60 122 374 404 462 498 571 612 1030 1110 1130 2215 2518 2545 2550", "atoms_Å": "Rh 0.000 0.000 0.000; C 0.242 -0.437 -1.746; O 0.383 -0.717 -2.832; P 1.845 1.176 -0.196; H 1.848 2.215 -1.137; H 2.166 1.830 1.005; H 3.020 0.477 -0.503"}}, {"species": "Rh(CO)(PH3)⁻", "spin": "singlet", "spins_relaxed": ["singlet", "triplet"], "starts_relaxed": {"by the learned potential": 22, "by DFT": 6}, "in_ωB97X-D3(BJ)": {"parts": [{"part": "Rh", "count": 1, "Hirshfeld_charge_e": -0.31}, {"part": "CO", "count": 1, "distances_Å": {"Rh–C": 1.813}, "Hirshfeld_charge_e": -0.45}, {"part": "PH3", "count": 1, "distances_Å": {"Rh–P": 2.16}, "Hirshfeld_charge_e": -0.25}], "angles_degrees": {"C–Rh–P": [124]}, "zero_point_energy_eV": 0.923, "harmonic_wavenumbers_cm⁻¹": "56 70 333 364 396 436 504 583 1056 1135 1172 1914 2163 2343 2366", "atoms_Å": "Rh 0.000 0.000 0.000; C 0.708 -0.075 -1.668; O 1.427 0.006 -2.591; P 1.064 0.752 1.723; H 1.552 2.087 1.627; H 2.349 0.181 1.949; H 0.863 0.910 3.150"}}], "notes_on_the_results": {"doubts": ["ωB97M-V is 0.51 eV from CCSD(T) for e⁻ + Rh(CO)(PH3) → Rh(CO)⁻ + PH3⁺ + e⁻ (and over 0.35 eV for the anion's vertical detachment energy, the adiabatic electron affinity, the vertical electron affinity and 1 more threshold), so the main value is unsure.", "The triplet of Rh(CO)(PH3)⁺ lies too close to its singlet to be sure of its spin.", "The methods disagree on the spin of Rh(PH3)⁻: the singlet is lower in r²SCAN-D4, by up to 0.13 eV. The relaxed Rh(PH3)⁻ is taken as the triplet in every method."]}, "run_times": ["search over shapes, conformers and spins, with the learned potential OrbMol-v2, 3 runs (3 to 7 atoms): 13 to 18 s each on 4 vCPUs (AMD EPYC).", "ωB97X-D3(BJ) relaxations of a neutral species, with its vibrations, and its single points in four functionals and with spin–orbit coupling, and its ions at that structure, its Hartree–Fock orbitals and its dipole in small fields, in PySCF, 5 runs (2 to 7 atoms): 21 to 1,412 s each on 4 vCPUs (AMD EPYC).", "CCSD(T) in a quadruple-zeta basis, in PySCF, 6 runs (7 atoms): 120 to 520 s each on 16 vCPUs (AMD EPYC).", "search over the ions' shapes, conformers and spins, with the learned potential OrbMol-v2, 4 runs (3 to 7 atoms): 14 to 30 s each on 4 vCPUs (AMD EPYC, Intel Xeon).", "ωB97X-D3(BJ) relaxations of a cation, with its vibrations, and its single points in four functionals and with spin–orbit coupling, in PySCF, 5 runs (2 to 7 atoms): 25 to 851 s each on 4 vCPUs (AMD EPYC).", "ωB97X-D3(BJ) relaxations of an anion, with its vibrations, and its single points in four functionals and with spin–orbit coupling, in PySCF, 3 runs (3 to 7 atoms): 273 to 821 s each on 4 vCPUs (AMD EPYC).", "CCSD(T) in a quadruple-zeta basis, in PySCF, 9 runs (3 to 5 atoms): 57 to 266 s each on 8 vCPUs (AMD EPYC, Intel Xeon).", "CCSD(T) in a quadruple-zeta basis, in PySCF, 4 runs (2 to 4 atoms): 7 to 11 s each on 4 vCPUs (AMD EPYC).", "ωB97X-D3(BJ) relaxations of an anion, in PySCF, 2 runs (2 to 4 atoms): 14 to 18 s each on 4 vCPUs (AMD EPYC)."]}